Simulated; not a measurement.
{"material": "amorphous SiO₂ on InP", "family": "amorphous insulators on silicon, germanium and other cubic channels", "design": {"channel": "InP", "host": "Si", "guest": null, "share": 0.4, "nitrogen": 0}, "what": "band alignment of amorphous SiO₂ and InP(001), as the mean of 10 stacks", "method": "A stack is periodic, with two abrupt interfaces on InP(001), and has no native oxide, interlayer, hydrogen or fixed charge. Both of the channel's faces end in In. The insulator has just enough extra anions to take the electrons of the faces' cut bonds. The insulator was melted and quenched between the faces by the learned potential PET-MAD, with every mass set to 25 u, under restraints that keep the channel whole, its back bonds free of anions, the anions apart and the film unpolarised. Then r²SCAN relaxed it for up to about eight steps at one k-point, with the channel's inner planes held, and lined up the two sides by the potentials at their atoms. The insulator's edges are medians over 6 cells of the glass alone, which PET-MAD quenched and r²SCAN relaxed. They are from PBE0 with 1/ε∞ of exact exchange, in one snapshot of PET-MAD's zero-point and 300 K vibrations. The channel's edges are HSE06's at r²SCAN's lattice, with the valence edge raised as spin–orbit coupling raises r²SCAN's. The code is our DFT code, but for the channel's lattice and spin–orbit shift and the glass's ε∞, which are VASP's. The optical permittivity is from r²SCAN in VASP.", "check_against_measurements": {"summary": "This method failed its check, against internal photoemission from one group on 12 channels and photoemission from seven groups on silicon. Between channels, a change in the insulator's conduction edge over the channel's valence edge was 0.68 eV off (root mean square), where 0.5 was allowed and predicting no change gives 0.70. A change of insulator was 0.69 eV off for electrons, against 0.64, and 0.87 for holes, against 0.92. Without silica, both were about twice as far off as predicting no change. Against internal photoemission, the conduction edges of insulators other than silica lay 0.5 eV too low on silicon, on average, and 0.5 eV too high on germanium. Barriers for holes were 0.7 eV too high on average, and Al₂O₃'s and HfO₂'s on silicon 0.9 to 2.3 eV too high. Nine of the alloy channels weren't compared, SiGe among them. The channel's gap, which the barrier for electrons subtracts, is unchecked, as are the density, the permittivity and the bonds.", "properties": {}}, "caveats": ["The potential feels no long-range field, and it sets where the ions near the interface end up, and so the interface's dipole. Melting eight pairs again in r²SCAN moved their mean barriers by up to 0.7 eV, and the standard errors leave that out.", "A stack has a gap if r²SCAN gives it over 0.3 eV at its one k-point. The others are averaged in, and the mean is unsound if they are the majority.", "By our own rule, a cell is partly crystallised if its cations' strongest Bragg peak is over half a perfect crystal's. Glassy ones have 0.15 to 0.4 of it, and some lie between.", "The hybrid's gaps of these glasses can miss those of real films by about 2 eV either way. Silica's is 9.9 eV against a measured 8.9 (Afanas'ev and Stesmans, 2000)."], "percent_of_stacks_with_a_gap": 70.0, "channel_gap_ev": 1.329, "values": {"electron_barrier_ev": 4.368, "hole_barrier_ev": 4.132, "insulator_gap_ev": 9.83, "density_g_cm3": 2.308, "optical_permittivity": 2.179}, "standard_errors_of_sampling": {"electron_barrier_ev": 0.205, "hole_barrier_ev": 0.19, "insulator_gap_ev": 0.192, "density_g_cm3": 0.033, "optical_permittivity": 0.02}, "standard_deviation_between_stacks_ev": 0.486, "with_the_glass_edges_from": {"r2scan": {"electron_barrier_ev": 3.165, "hole_barrier_ev": 1.644}, "hse06": {"electron_barrier_ev": 3.396, "hole_barrier_ev": 2.535}, "dielectric_dependent_pbe0_at_rest": {"electron_barrier_ev": 4.487, "hole_barrier_ev": 4.39}}, "partly_crystallised_but_counted_with_the_rest": {"stacks": "0 of 10", "cells_of_the_glass": "0 of 6"}, "definitions": "The barrier for holes is the channel's valence edge less the insulator's, and that for electrons is the insulator's conduction edge less the channel's. By our own rule, the glass's valence edge passes over one filled level for every 20 anions, which in oxides usually puts it 0.2 to 0.7 eV under the highest, and with nitrogen can put it further. Its conduction edge passes over up to as many empty levels that are spread over fewer than ten atoms.", "run_times": ["r²SCAN and HSE06 on the channel's crystal in our DFT code (8 atoms): 28 s on 16 vCPUs (AMD EPYC).", "melt, quench and vibrations of the glass with PET-MAD, 6 runs (117 atoms): 2,438 to 2,602 s each on 4 vCPUs (AMD EPYC).", "r²SCAN relaxation of the glass in our DFT code, 6 runs (117 atoms): 114 to 294 s each on 16 vCPUs (AMD EPYC, Intel Xeon).", "levels of the glass in our DFT code, once with HSE06 and twice with dielectric-dependent PBE0, 6 runs (117 atoms): 205 to 374 s each on 16 vCPUs (AMD EPYC, Intel Xeon).", "melt and quench of the insulator on the channel with PET-MAD, 10 runs (259 atoms): 637 to 1,427 s each on 16 vCPUs (AMD EPYC, Intel Xeon).", "r²SCAN relaxation of the stack in our DFT code, 10 runs (259 atoms): 169 to 756 s each on 16 vCPUs (AMD EPYC, Intel Xeon)."]}